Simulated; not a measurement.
{"formula": "K6O3Cl", "space_group": "P2_1/m", "property": "plasma frequency and Fermi velocity", "method": {"name": "r²SCAN+rVV10", "program": "The DFT code and BoltzTraP2 26.3.1", "known_error": "In our tests on 28 metals, its plasma frequencies missed the measured ones by 13% in the median and were mostly too high, most of all in the magnets Fe and FeSn, at 1.7 and 2.6 times the measured."}, "notes": ["BoltzTraP2 interpolated the bands from 330 irreducible k-points. The sums over the Fermi surface are at 300 K, without spin–orbit coupling. The plasma frequency is Drude's, unscreened. All electrons are taken to have one mean free path λ, which isn't calculated. Correlations that make electrons heavier are left out.", "These are the figures of the magnetic order that is given, and can change much with that order.", "The remaining notes are on the crystal's structure and ground state.", "Without a U, r²SCAN+rVV10 can turn an insulating oxide or halide with moments into a metal.", "r²SCAN+rVV10 can give a metal moments that are too large, or that the real one lacks, and can choose the wrong order."], "caution": "Some of these results are doubtful; see the notes after them.", "structure": {"cell": {"a": 10.669, "b": 4.105, "c": 10.933, "beta": 105.86}, "sites": [["K", "2e", 0.0385, 0.25, 0.4086], ["K", "2e", 0.1135, 0.25, 0.9679], ["K", "2e", 0.3506, 0.25, 0.562], ["K", "2e", 0.5712, 0.25, 0.9178], ["K", "2e", 0.7599, 0.25, 0.2255], ["K", "2e", 0.8127, 0.25, 0.731], ["O", "2e", 0.0182, 0.25, 0.1672], ["O", "2e", 0.3341, 0.25, 0.9186], ["O", "2e", 0.8195, 0.25, 0.4854], ["Cl", "2e", 0.4243, 0.25, 0.3014]], "relaxed_in": "r²SCAN+rVV10", "starting_structure": "a calculated one from the Alexandria database"}, "values": {"plasma_frequency_eV": 0.36, "rms_fermi_velocity_1e5_m_per_s": 0.42, "resistivity_times_mean_free_path_1e-16_ohm_m2": 173, "lowest_plasma_frequency_eV": 0.17, "highest_plasma_frequency_eV": 0.54, "resistivity_times_mean_free_path_along_best_axis_1e-16_ohm_m2": 80.5, "resistivity_times_mean_free_path_along_worst_axis_1e-16_ohm_m2": 616, "spin_polarisation_of_current_percent": -100}, "ground_state": {"method": "r²SCAN+rVV10", "program": "dft", "energy_above_hull_meV_per_atom": 62, "magnetic_order": "ferromagnetic"}, "notes_on_the_results": {"notes": ["The plasma frequency is 0.54 eV along b, 0.25 at 15° from [10−1] and 0.17 at 16° from [101], with a root mean square of 0.36.", "The resistivity times λ is 80.5 × 10⁻¹⁶ Ω m² along b, 308 at 15° from [10−1] and 616 at 17° from [101], with a harmonic mean of 173.", "The mean plasma frequency is 0.00 eV for the majority spin and 0.36 eV for the minority spin, which add in squares. In these sums the two spins have 0.00 and 0.65 states per eV and atom. With one relaxation time, the current's spin polarisation is 100%, in favour of the minority spin.", "A plasma frequency under 0.2 eV may be mostly the k-mesh's noise."]}, "run_times": {"this_property": ["r²SCAN+rVV10 single point with band energies, 5 runs (20 atoms, 192 k-points, spin-polarised): from 38 s (bands at 55 k-points) to 2.0 min (bands at 320 k-points) on 16 vCPUs, summing to 5.3 min.", "BoltzTraP2, band interpolation and Boltzmann transport, 3 runs (20 atoms): from 4 s (13 bands, 55 irreducible k-points) to 5 s (14 bands, 330 irreducible k-points) on 4 vCPUs (AMD EPYC), summing to 14 s.", "Together these used 86 vCPU-minutes."]}}